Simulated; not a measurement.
{"material": "amorphous Si₆₆Al₃₄ oxynitride with 65% N", "family": "silicate glasses and oxynitrides", "design": {"base": "Si", "second": "Al", "second_percent": 34, "third": null, "third_percent": 0, "fourth": null, "fourth_percent": 0, "nitrogen": 65}, "nominal_atomic_percent": {"Al": 14.28, "N": 37.7, "O": 20.3, "Si": 27.72}, "method": "One cell of this glass, which learned potentials quenched from the melt and DFT then relaxed. One cell's values scatter about the glass's. Springs kept the hot anions from pairing. So fast a quench leaves more disorder than a real glass has, and the composition may really crystallise or unmix. VASP then calculated the cells in r²SCAN+rVV10 at one k-point, without spin. A cell counts as relaxed if no force is over 0.15 eV/Å. A learned potential proposes how the ions follow a strain or a field, and directions in which it slides are pinned. That can leave one cell's modulus a fifth too high. The moduli are Voigt's averages, an upper bound. Neighbours are counted within 1.32 times the cation's usual distance to its three nearest anions, and their means are over the cations. The mean bond length averages each kind of bond's median. The formation energy is from the elements' crystals and molecules, whose runs had their own cutoff and k-meshes, with no correction. The electrons' responses are plain r²SCAN's. The spectrum is of independent electrons on a finer mesh, with the empty bands raised by HSE06's shift. Tauc's line is fitted where α is 30,000 to 200,000 per cm, and no gap is given where it ends well below the cells' lowest transitions. The index is at 633 nm, from ε∞ in a finite field, with that spectrum's dispersion.", "check_against_measurements": {"summary": "Against measurements on dense films and bulk glasses of oxides and oxynitrides, this method's mean error, and its root-mean-square error in a change, were: density 1% low and 5% (45 cases); Young's modulus 18% low and 21% (29 cases); index 1% high and 3% (34 cases); dielectric constant κ 3% low and 37% (76 cases); Tauc gap 13% low and 23% (31 cases, and 1 with no value). Over amorphous materials of all sorts, they were 1% high and 2% for 50 bond lengths, and 1% high and 13% for 53 coordination numbers. No formation energy or thermal conductivity was compared.", "properties": {"density": {"bar": "met", "least_change_taken_as_resolved": "12%"}, "Young's modulus": {"bar": "missed, with an error in a change of 21% (23% among films), against a bar of 11% and 64% for predicting no change", "least_change_taken_as_resolved": "26%"}, "refractive index": {"bar": "missed, with an error in a change of 4.1% among films, against a bar of 3.5% and 19% for predicting no change", "least_change_taken_as_resolved": "7%"}, "dielectric constant κ": {"bar": "missed, with an error in a change of 37% (45% among films), against a bar of 15% and 90% for predicting no change", "least_change_taken_as_resolved": "57%"}, "Tauc gap": {"bar": "missed, with an error in a change of 23%, against a bar of 9% and 39% for predicting no change", "least_change_taken_as_resolved": "26%"}, "mean bond length": {"bar": "missed, with an error in a change of 2.7% among films, against a bar of 2% and 22% for predicting no change", "least_change_taken_as_resolved": "4%"}, "mean coordination number": {"bar": "missed, with an error in a change of 13% (15% among films), against a bar of 10% and 69% for predicting no change", "least_change_taken_as_resolved": "17%"}}}, "atoms_in_the_cell": {"Al": 14, "N": 38, "O": 20, "Si": 28}, "density_g_per_cm3": 3.02, "youngs_modulus_gpa": 193.559, "mean_coordination": 4.167, "mean_bond_length_angstrom": 1.767, "formation_energy_ev_per_atom": -1.716, "static_dielectric_constant": 8.962, "refractive_index": 1.908, "tauc_gap_ev": 4.743, "bulk_modulus_gpa": 128.33, "shear_modulus_gpa": 77.509, "electronic_dielectric_constant": 3.551, "hse06_gap_between_levels_at_gamma_ev": 4.467, "failures": [], "structure_from_the_learned_potential": {"cubic_cell_side_angstrom": 10.356, "positions_angstrom": {"Al": [[8.817, 3.702, 5.65], [7.237, 9.056, 5.374], [6.78, 2.533, 3.729], [3.785, 3.59, 0.201], [0.867, 2.62, 10.198], [6.847, 3.501, 10.277], [2.657, 0.635, 9.055], [9.09, 5.493, 3.73], [9.406, 0.913, 4.658], [4.5, 7.772, 5.403], [10.254, 1.708, 7.792], [3.502, 6.345, 1.484], [7.859, 1.507, 6.705], [0.36, 10.022, 1.667]], "N": [[8.162, 7.658, 5.842], [2.66, 5.389, 10.34], [3.631, 10.226, 3.088], [5.739, 8.742, 4.258], [4.444, 7.868, 1.835], [7.074, 1.67, 0.097], [1.868, 0.087, 5.468], [6.4, 0.774, 2.974], [8.798, 2.978, 7.401], [9.838, 7.133, 3.598], [1.195, 2.539, 6.716], [4.531, 0.606, 8.417], [6.088, 6.056, 3.257], [8.472, 7.181, 10.08], [0.409, 8.079, 6.241], [4.823, 0.866, 5.404], [5.459, 3.556, 4.598], [3.854, 3.106, 6.984], [8.618, 9.618, 4.208], [3.205, 9.677, 10.329], [1.944, 5.342, 7.457], [5.9, 8.522, 9.464], [9.913, 1.468, 9.632], [7.172, 8.525, 1.837], [1.179, 9.135, 3.052], [8.077, 2.138, 4.934], [5.25, 3.629, 9.404], [2.527, 2.565, 9.262], [9.014, 0.383, 1.733], [9.366, 5.725, 7.471], [6.572, 3.266, 2.02], [9.688, 0.453, 6.494], [10.229, 5.771, 0.474], [7.544, 5.104, 5.458], [1.192, 3.561, 1.489], [0.507, 1.783, 3.927], [1.052, 7.294, 8.828], [1.856, 6.322, 2.294]], "O": [[6.687, 5.475, 0.62], [6.627, 6.536, 7.746], [4.4, 4.814, 1.64], [3.972, 6.88, 8.528], [6.189, 1.943, 7.304], [0.3, 8.328, 0.97], [8.499, 5.121, 2.167], [8.227, 9.717, 9.802], [0.415, 3.871, 8.968], [4.325, 2.143, 1.152], [2.894, 2.548, 4.531], [10.017, 4.402, 4.643], [1.349, 1.107, 1.377], [8.34, 4.356, 9.743], [2.98, 8.128, 4.776], [1.386, 10.27, 8.081], [6.983, 10.204, 6.684], [5.032, 8.645, 6.914], [4.933, 6.135, 5.661], [5.343, 10.282, 0.917]], "Si": [[0.564, 6.578, 7.305], [10.219, 7.282, 10.084], [7.881, 6.268, 6.702], [1.62, 1.8, 5.26], [7.405, 8.455, 0.04], [4.931, 2.572, 8.197], [8.567, 0.847, 0.082], [5.411, 7.522, 8.173], [0.769, 7.561, 2.59], [8.471, 5.64, 0.607], [2.398, 9.49, 4.142], [9.315, 4.235, 8.396], [7.843, 9.925, 2.638], [5.411, 0.312, 6.93], [1.29, 5.207, 1.114], [2.492, 6.226, 8.848], [1.102, 2.266, 2.485], [9.524, 8.101, 4.935], [5.867, 1.642, 1.377], [4.293, 2.637, 5.385], [0.761, 9.772, 6.656], [5.904, 7.722, 2.748], [5.11, 0.032, 3.924], [2.222, 3.531, 7.63], [6.007, 4.869, 2.002], [3.884, 9.483, 1.543], [5.932, 5.194, 4.816], [4.844, 9.848, 9.738]]}}, "structure_relaxed_by_dft": {"cubic_cell_side_angstrom": 10.35, "positions_angstrom": {"Al": [[8.804, 3.688, 5.636], [7.204, 9.042, 5.384], [6.777, 2.525, 3.707], [3.791, 3.595, 0.197], [0.882, 2.609, 10.201], [6.852, 3.51, 10.293], [2.652, 0.634, 9.052], [9.085, 5.476, 3.737], [9.389, 0.901, 4.653], [4.496, 7.757, 5.408], [10.247, 1.712, 7.788], [3.496, 6.33, 1.493], [7.877, 1.498, 6.704], [0.356, 10.01, 1.665]], "N": [[8.149, 7.664, 5.873], [2.655, 5.371, 10.34], [3.621, 10.226, 3.08], [5.725, 8.738, 4.248], [4.431, 7.863, 1.823], [7.071, 1.671, 0.086], [1.868, 0.091, 5.465], [6.394, 0.769, 2.96], [8.799, 2.986, 7.387], [9.818, 7.122, 3.616], [1.204, 2.532, 6.721], [4.534, 0.605, 8.399], [6.079, 6.058, 3.25], [8.459, 7.174, 10.065], [0.398, 8.08, 6.253], [4.821, 0.89, 5.386], [5.462, 3.558, 4.572], [3.862, 3.11, 6.977], [8.592, 9.599, 4.209], [3.203, 9.68, 10.312], [1.944, 5.346, 7.461], [5.905, 8.512, 9.444], [9.923, 1.454, 9.627], [7.16, 8.527, 1.828], [1.179, 9.126, 3.049], [8.059, 2.127, 4.928], [5.264, 3.65, 9.406], [2.544, 2.564, 9.253], [9.009, 0.393, 1.739], [9.372, 5.723, 7.468], [6.574, 3.262, 2.001], [9.678, 0.456, 6.493], [10.222, 5.773, 0.47], [7.556, 5.113, 5.43], [1.167, 3.561, 1.494], [0.502, 1.762, 3.928], [1.052, 7.291, 8.833], [1.851, 6.319, 2.293]], "O": [[6.689, 5.479, 0.617], [6.623, 6.476, 7.753], [4.401, 4.803, 1.635], [3.976, 6.867, 8.545], [6.202, 1.964, 7.303], [0.283, 8.32, 0.982], [8.491, 5.117, 2.169], [8.237, 9.712, 9.803], [0.424, 3.852, 8.963], [4.315, 2.147, 1.154], [2.882, 2.568, 4.528], [10.018, 4.375, 4.638], [1.338, 1.109, 1.371], [8.348, 4.344, 9.745], [2.978, 8.126, 4.783], [1.397, 10.259, 8.074], [6.969, 10.208, 6.68], [5.055, 8.59, 6.907], [4.93, 6.12, 5.649], [5.34, 10.279, 0.903]], "Si": [[0.57, 6.581, 7.307], [10.202, 7.287, 10.08], [7.883, 6.255, 6.703], [1.613, 1.804, 5.258], [7.399, 8.452, 0.033], [4.94, 2.606, 8.195], [8.569, 0.853, 0.083], [5.421, 7.49, 8.165], [0.76, 7.55, 2.612], [8.469, 5.641, 0.604], [2.393, 9.485, 4.143], [9.322, 4.235, 8.392], [7.839, 9.919, 2.634], [5.42, 0.383, 6.916], [1.28, 5.207, 1.12], [2.493, 6.222, 8.855], [1.083, 2.266, 2.488], [9.502, 8.097, 4.948], [5.858, 1.631, 1.359], [4.288, 2.658, 5.368], [0.759, 9.77, 6.652], [5.893, 7.718, 2.735], [5.098, 0.037, 3.914], [2.224, 3.534, 7.628], [6.007, 4.868, 2.001], [3.867, 9.476, 1.538], [5.935, 5.191, 4.802], [4.841, 9.831, 9.715]]}}, "run_times": ["melt and quench on the learned potential PET-MAD-S 1.6 (with VASP's single points, to correct its pressure), 6 runs (100 atoms): 3,078 to 6,286 s each on 4 vCPUs (AMD EPYC, Intel Xeon).", "r²SCAN+rVV10 relaxation in VASP, 6 runs (100 atoms): 209 to 609 s each on 16 vCPUs (AMD EPYC, Intel Xeon).", "r²SCAN response to a field in VASP, 4 runs (100 atoms): 680 to 1,064 s each on 16 vCPUs (AMD EPYC, Intel Xeon).", "r²SCAN+rVV10 force constants in VASP, 4 runs (100 atoms): 308 to 628 s each on 16 vCPUs (AMD EPYC, Intel Xeon).", "r²SCAN+rVV10 elastic constants in VASP, 5 runs (100 atoms): 467 to 769 s each on 16 vCPUs (AMD EPYC, Intel Xeon).", "HSE06 levels in VASP, 4 runs (100 atoms): 90 to 108 s each on 16 vCPUs (AMD EPYC).", "r²SCAN optical spectrum in VASP, 4 runs (100 atoms): 282 to 530 s each on 16 vCPUs (AMD EPYC, Intel Xeon).", "r²SCAN+rVV10 elastic constants in VASP, with no result: 771 s on 16 vCPUs (AMD EPYC)."]}